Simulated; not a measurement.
{"formula": "Mn3Ge", "space_group": "Pm-3m", "property": "dilute substitutional solute", "of": {"solute": "Sb"}, "method": {"name": "r²SCAN supercell, relaxed in a fixed cell and corrected for its strain", "program": "dft", "known_error": "In pure non-magnetic metals, plain r²SCAN missed 22 measured heats of solution by 0.13 eV on average and up to 0.5, 32 changes of volume by 0.6 Å³ and up to 3.8, with transition metals' the worst, and 18 bindings with a vacancy by 0.07 eV and up to 0.2, and all three heats at saturation were 0.3 to 0.7 eV too high; no compound was checked; no magnet was checked in this functional."}, "notes": ["One atom of Sb took the place of one of Ge or Mn in an antiferromagnetic supercell of 64 atoms that repeats every 10.7 Å, and the atoms were relaxed in the fixed cell. Each of three unlike sites was calculated.", "The remaining notes are on the crystal's structure and ground state.", "A real form can lie above another if it is made at high pressure or temperature. DFT can also misrank two forms, as r²SCAN puts rutile above anatase, and hcp Co above bcc.", "A non-collinear magnetic order, of which none was calculated, may be lower.", "r²SCAN can give a metal moments that are too large, or that the real one lacks, and can choose the wrong order.", "r²SCAN's large moments on Mn made several metals' volumes over 5% too large in our tests."], "caution": "The crystal's structure or ground state is in some doubt; see the notes after the results.", "structure": {"cell": {"a": 3.809}, "sites": [["Mn", "3c", 0, 0.5, 0.5], ["Ge", "1a", 0, 0, 0]], "relaxed_in": "r²SCAN", "starting_structure": "a calculated one from the Materials Project"}, "values": {"replaces": "Ge", "heat_of_solution_from_its_element_eV": -0.02, "chemical_potential_of_the_replaced_atom_for_that_heat_from_its_element_eV": -0.48, "heat_of_solution_at_saturation_eV": 0.41, "change_of_volume_Å3_per_solute_atom": 9.8}, "ground_state": {"method": "r²SCAN", "program": "dft", "energy_above_hull_meV_per_atom": 21, "magnetic_order": "antiferromagnetic"}, "notes_on_the_results": {"notes": ["Its heat of solution on Ge is −0.02 eV, counted from rhombohedral Sb (space group R-3m). By these energies the host lies above a mixture of other phases, and so can't grow in equilibrium. The conditions that those would set stand in for its growth, with a chemical potential, counted from the element at 0 K, of −0.48 eV for Ge. The heat would be 1.38 eV on Mn and 1.47 eV on Mn. At saturation the heat on Ge is 0.41 eV, with chemical potentials, counted from the elements at 0 K, of −0.42 eV for Sb and −0.48 eV for Ge, in equilibrium with solid Mn₄Ge from our own calculations, solid Mn₅Ge₂ from the Materials Project and solid MnSb from the Materials Project. That heat depends on how stable solid Mn₄Ge really is, for which only a predicted structure was used. The higher the heat at saturation, the less dissolves. The host lies 21 meV per atom above its competing phases of other formulas, and is taken as level with them for the chemical potentials, which is a convention: setting them by the host and some of those phases could move a heat by many times that much.", "With the Sb on Ge, relaxing moves the nearest atoms: 12 Mn by 0.06 Å outwards on average. The Sb stays on the site, and as nearest neighbours has 12 Mn at 2.71 to 2.78 Å. By the cell's stress and the host's bulk modulus, each atom of Sb would swell the crystal by 9.8 Å³, or 71% of a mean atom's volume. For the fixed cell's strain, 0.02 eV has been taken off its energy there. For a large misfit, larger cells changed the heats by up to 0.2 eV in our three tests, and may change them by more. The Sb itself has next to no moment. The cell has a net moment of 0.22 μB.", "On Mn the Sb would change the volume by +15.6 Å³, and has 8 Mn at 2.71 Å and 4 Ge at 2.88 Å. On Mn it would change the volume by +15.2 Å³, and has 8 Mn at 2.70 to 2.75 Å and 4 Ge at 2.81 to 2.88 Å.", "No site between the atoms was calculated. Each cell was relaxed again after the Sb had been pushed 0.3 Å off its place, so that no symmetry could hold it. That gained no more than 0.02 eV. A lower form may still have been missed. Zero-point motion and the entropy of vibrations are left out.", "The remaining notes are on the crystal's structure and ground state.", "Another structure of this formula, one from our own calculations in space group I4/mmm, lies 15 meV per atom below the crystal.", "In its magnetic order, a distortion strains the crystal by up to 1.4% and shifts atoms by up to 0.07 Å, which is averaged out in the structure that is given."]}, "run_times": {"this_property": ["Choice of a supercell: 3 s on 16 vCPUs (AMD EPYC).", "r²SCAN single point, 6 runs (spin-polarised): from 14 s (8 atoms, 1,536 k-points) to 9.5 min (64 atoms, 192 k-points) on 16 vCPUs (AMD EPYC), summing to 20 min.", "r²SCAN relaxation in a fixed cell, 9 runs (64 atoms, 16 k-points, spin-polarised): from 69 s (4 steps) to 4.0 min (6 steps) on 16 vCPUs (AMD EPYC), summing to 20 min.", "Together these used 11 vCPU-hours.", "Its runs, timed or not, include those on the perfect crystal, but not any shared ones behind its elements' energies and its competing phases."]}}